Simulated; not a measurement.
{"fragment": "Ti(N(CH3)2)2(NH3)", "formula": "TiC4H15N3", "face": "TiN(100)", "about": "Part of a network of reactions for the thermal atomic layer deposition of TiN on itself. The slab was cut from the crystal at rev-vdW-DF2's lattice (a = 4.230 Å), and is 6.4 Å thick, with its lowest 50% of atoms held and N and Ti outermost. In rev-vdW-DF2 it had the lowest surface energy of 6 endings with the film's own formula, of 6 low-index faces that aren't polar, each in its smallest cell. In rev-vdW-DF2's tests of this slab with Cl, CO and an adatom, a finer k-mesh than the energies' moved an energy of adsorption by up to 0.03 eV (1.4%), a wider cell (where the site was the same) by 0.010 eV (0.5%), and more held layers by 0.12 eV (6.2%), where the percentages are of those energies' mean size. Its low work function can bring the program's warning of density in the vacuum, but 7.5 Å more vacuum moved the energies of NH₃, NH₂ and Br by under 0.001 eV (0.1% of their binding). Vibrations are taken on a rigid slab, so by the reduced mass the stretch of a bond to one of its N, other than H's, can be a quarter or more too low.", "method": "Plane-wave PAW DFT. rev-vdW-DF2 made the structures and vibrations, from starts that learned potentials proposed, and r²SCAN+rVV10, optB88-vdW and RPBE are single points on those structures. optB88-vdW is close kin to rev-vdW-DF2, so their agreement shows little, and RPBE has no dispersion, so it binds large fragments too weakly. A star marks what is adsorbed. Each fragment is alone in its cell on a clean face, where a film that grows is crowded and rough. Energies are electronic, with no zero-point energy unless they say so. The slab is Ti48N48, with its lowest 48 atoms held, in a cell of 1.07 nm² by 25 Å, with a dipole correction. Its k-mesh is 2×2 shifted for structures and 3×3 for energies, which are extrapolated from a Gaussian smearing of 0.2 eV. Each energy had a search for lower electronic states. rev-vdW-DF2's also tested for a magnet, and the other methods have spin only where it found one. Free molecules and solids were relaxed in rev-vdW-DF2 too, in cells and meshes of their own, and each method has one cutoff for them and the slab. Atoms count as bonded within 1.22 times the sum of their covalent radii plus 0.1 Å, and hollows of different stacking aren't told apart. Wavenumbers are with the slab held still, so by the reduced mass the stretch of a bond to one of its atoms is too low, by up to about half where that atom is much the lighter.", "search": "The learned potential PET-MAD relaxed 112 starts, which were made by docking it at random sites. It then tried 96 changes to the lowest. Another learned potential relaxed 144 more starts. DFT relaxed 3 of the proposed structures.", "known_errors": ["Against 9 binding energies of H, O and small molecules on Ru, Rh and Ir, derived from measurements, the mean absolute error was 0.33 eV (29% of the mean size) in rev-vdW-DF2, 0.49 (43%) in r²SCAN+rVV10, 0.33 (29%) in optB88-vdW and 0.29 (25%) in RPBE. In rev-vdW-DF2, all of them were too strong. RPBE's error is mostly that of NH₃ and two alkanes, which it binds too weakly or not at all. In rev-vdW-DF2, 7 differences between them of over 0.2 eV (0.61 on average) were 25% off, and 100% had the right sign. So rev-vdW-DF2 missed our pass mark (0.2 eV and 25%, with differences under 50% off and 85% right in sign). Trends between faces are barely tested. No measured case had a halogen, a precursor or a large ligand, or was on Mo or a compound.", "In all 26 whole reactions that were checked against tabulated enthalpies (of metal halides, carbonyls and RuO₄), all four methods put the way from the gaseous precursor to the film too far uphill, by a mean 1.6 to 1.9 eV a molecule (47% to 57% of the mean size). Their spread doesn't show this error, and how it's shared among the steps is unknown.", "A random 75 early fragments were searched again, about three times as hard and from another seed. In rev-vdW-DF2 that found a state over 0.1 eV lower (3% of a mean formation energy) in 6 of them, by at most 0.8 eV. The larger ones among them had had about 50 to 65 starts on PET-MAD, where later ones have 112."], "formation_energy_eV": {"reaction": "Ti(solid) + 4 CH4(g) + 3 NH3(g) → Ti(N(CH3)2)2(NH3)* + 5 H2(g)", "rev-vdW-DF2": 0.88, "r²SCAN+rVV10": 0.95, "optB88-vdW": 0.49, "RPBE": 3.92, "range": "3.43 eV, 220% of their mean size (0.46 eV without RPBE)", "signs": "agree"}, "in_rev-vdW-DF2": {"bonded": "Ti to 1 N and 4 Ti; N to 1 Ti (×2)", "bonds_to_the_slab_Å": {"Ti1–N(s)": [1.93], "Ti1–Ti(s)": [2.77, 2.94, 2.94, 3.25], "N6–Ti(s)": [2.28], "N15–Ti(s)": [2.28]}, "own_bonds_Å": {"Ti1–N6": 2.11, "C2–N6": 1.46, "N6–C7": 1.46, "Ti1–N15": 2.11, "C11–N15": 1.46, "N15–C16": 1.46, "Ti1–N20": 2.27}, "bader_charge_e": 0.03, "bader_charges_e": {"Ti1": 1.36, "C2": 0.32, "N6": -1.16, "C7": 0.3, "C11": 0.32, "N15": -1.16, "C16": 0.3, "N20": -1.07}, "work_function_eV": {"clean": 3.17, "with_it": 2.28}, "d_band_centre_of_the_bonded_atoms_when_clean_eV": 0.79, "largest_move_of_a_slab_atom_Å": 0.15, "wavenumbers_cm-1": "46 79 84 88 98 110 139 161 176 188 223 226 242 250 263 272 281 300 326 328 372 400 402 476 489 493 529 904 910 1024 1024 1061 1061 1104 1107 1110 1112 1150 1196 1197 1362 1363 1387 1389 1407 1407 1429 1430 1437 1438 1454 1456 1577 1589 2796 2798 2815 2819 2844 2847 2850 2851 2969 2970 2994 2995 3278 3411 3456", "structure_Å": "Ti1 0.00 0.00 1.93; C2 1.09 2.69 2.91; H3 2.03 2.25 2.54; H4 1.05 2.57 4.01; H5 1.14 3.79 2.71; N6 -0.07 2.09 2.26; C7 -1.27 2.69 2.83; H8 -2.18 2.22 2.42; H9 -1.32 3.77 2.61; H10 -1.29 2.60 3.94; C11 2.04 -2.07 2.91; H12 1.96 -1.97 4.01; H13 2.51 -3.07 2.72; H14 2.74 -1.30 2.54; N15 0.74 -1.95 2.25; C16 -0.14 -2.97 2.83; H17 -0.19 -2.89 3.94; H18 -1.16 -2.88 2.42; H19 0.24 -3.99 2.61; N20 -1.26 -0.25 3.80; H21 -1.66 -1.19 3.84; H22 -0.73 -0.10 4.66; H23 -2.04 0.42 3.79; Ti(s) -0.09 2.20 -0.02; Ti(s) 2.47 0.50 -0.12; Ti(s) -1.86 -0.37 -0.09; Ti(s) 0.76 -2.07 -0.02; N(s) 0.31 0.06 0.02"}, "run_times": ["a search for a fragment's poses with the learned potential PET-MAD (119 atoms): 706 s on 16 vCPUs (AMD EPYC).", "relaxations with a learned potential, and not DFT (119 atoms): 37 s on one shared H100.", "rev-vdW-DF2 relaxation of a slab, 4 runs (96 to 119 atoms): 72 to 867 s each on 16 vCPUs (AMD EPYC, Intel Xeon).", "rev-vdW-DF2 single point on a slab, with a search for lower electronic states, 3 runs (96 to 119 atoms): 53 to 508 s each on 16 vCPUs (AMD EPYC, Intel Xeon).", "r²SCAN+rVV10 single point on a slab, with a search for lower electronic states, 2 runs (96 to 119 atoms): 141 to 399 s each on 16 vCPUs (AMD EPYC, Intel Xeon).", "optB88-vdW single point on a slab, with a search for lower electronic states, 2 runs (96 to 119 atoms): 53 to 82 s each on 16 vCPUs (AMD EPYC).", "RPBE single point on a slab, with a search for lower electronic states, 2 runs (96 to 119 atoms): 87 to 125 s each on 16 vCPUs (Intel Xeon).", "rev-vdW-DF2 force constants of an adsorbate by finite differences in the DFT code, 4 runs (119 atoms): 645 to 1,530 s each on 16 vCPUs (AMD EPYC, Intel Xeon)."]}